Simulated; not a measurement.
{"formula": "Ho2OsGe2", "space_group": "C2/m", "property": "Mössbauer parameters", "of": {"nucleus": "189Os"}, "method": {"name": "r²SCAN", "program": "our DFT code", "known_error": "These runs use's own PAW data, which differ from the ground state's."}, "notes": ["The parameters are for atoms at rest. Velocities are for the γ ray of 36.2 keV. The coupling is eQVzz, for the ground level's tabulated quadrupole moment Q of +860 mb (Stone, IAEA, INDC(NDS)-0833, 2021).", "The isomer shift is against a source of ¹⁸⁹Ir, from the density at the nucleus by a straight line that is fitted to the measured shifts of 5 sites. So few sites, none of them in an alloy, make the known error itself unsure, and three of them are complex ions, which we calculated in salts of our own choice. We haven't compared this nucleus's calculated couplings with measured ones. Any hyperfine field from the 4f moments of Ho is left out.", "Spin–orbit coupling is left out, which can move the gradients at and beside Os. In our tests it moved some heavy elements' by next to nothing, and Bi's in Bi₂Se₃ by over half.", "The remaining notes are on the crystal's structure and ground state.", "Ho is calculated as trivalent, with its 4f electrons held in the core, so their moment and levels are left out. Its PAW file is pslibrary's, regenerated with an added f projector that was set by agreement with VASP.", "The ground state's values with spin–orbit coupling are our DFT code's without it, plus the changes that VASP finds in r²SCAN, since our DFT code can't add it with our PAW files that hold 4f electrons in the core."], "structure": {"cell": {"a": 10.698, "b": 4.272, "c": 10.04, "beta": 118.11}, "sites": [["Ho", "4i", 0.0032, 0, 0.1744], ["Ho", "4i", 0.1832, 0, 0.6155], ["Os", "4i", 0.2694, 0, 0.1312], ["Ge", "4i", 0.3575, 0, 0.9388], ["Ge", "4i", 0.4874, 0, 0.6244]], "relaxed_in": "r²SCAN", "starting_structure": "a calculated one from the Materials Project"}, "values": {"sites": {"Os": {"isomer_shift_mm_per_s": 0.28, "quadrupole_coupling_mm_per_s": 10.18, "Vzz_1e21_V_per_m2": 14.3, "asymmetry": 0.63, "Vzz_axis": "towards a neighbouring Ge"}}}, "ground_state": {"method": "r²SCAN", "program": "our DFT code", "energy_above_hull_meV_per_atom": 0, "magnetic_order_without_4f_moments": "none"}, "notes_on_the_results": {"notes": ["By Löwdin's projections in our DFT code, Os's d orbitals hold 7.17 electrons, and dxy + dx²−y² − (dxz + dyz)/2 − dz² is +0.11, with z along the axis of Vzz. These counts move charge from anions to cations, so they compare only between sites with like neighbours, and to about 0.03 electron. A positive imbalance makes Vzz more positive, but uneven p orbitals, which aren't counted, often outweigh it."]}, "run_times": {"this_property": ["Our DFT code, r²SCAN single point with electric field gradients (10 atoms, 2,160 k-points): 70 s on 16 vCPUs (Intel Xeon).", "Our DFT code, r²SCAN single point with electric field gradients on a coarser k-mesh as a check (10 atoms, 1,080 k-points): 2.8 min on 4 vCPUs (Intel Xeon).", "Our DFT code, r²SCAN single point (10 atoms, 480 k-points): 20 s on 16 vCPUs (AMD EPYC).", "Together these used 35 vCPU-minutes."]}}